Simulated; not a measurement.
{"formula": "WB4", "space_group": "P6_3/mmc", "property": "a first look at the mean thermal expansion and, from orthorhombic up, each axis's", "method": {"name": "quasi-harmonic phonons in a learned potential, starting from the crystal as relaxed in r²SCAN", "program": "the learned potential PET-OMat", "settings": {"potential": "PET-OMat"}, "run_in": "PET-OMat", "by_quantity": ["bulk modulus: PET-OMat, Reuss's bound at 300 K, on a structure that the potential relaxed and DFT didn't", "Grüneisen parameter: PET-OMat, quasi-harmonic to first order, on a structure that the potential relaxed and DFT didn't, at 300 K", "heat capacity: PET-OMat, quasi-harmonic to first order, at constant pressure, on a structure that the potential relaxed and DFT didn't, at 300 K", "linear thermal expansion: PET-OMat, quasi-harmonic to first order, on a structure that the potential relaxed and DFT didn't, at 300 K; a mean over directions", "mean linear thermal expansion: PET-OMat, quasi-harmonic to first order, on a structure that the potential relaxed and DFT didn't; a mean over directions"], "in_general": "The potential, not DFT, relaxes the crystal, whose phonons are calculated with it pulled and pushed. Grüneisen's relation gives the expansion, at the volume of 0 K. A potential's phonons can change erratically with strain. Which axis expands most is often wrong. The potential gives the forces and stresses. Our own scripts relax the crystal and take its compliance and force constants by finite differences, phonopy interpolates those, and the scripts sum over the modes.", "caveats": ["This first-order formula was chosen here over the full quasi-harmonic one because it matched measured expansions better, and this crystal may have been among those compared.", "Two compounds called WB₄ have this group. This is the stoichiometric one, made under high pressure, and a model of the usual one, which is about WB₄.₂, is calculated apart."]}, "values": {"mean_linear_thermal_expansion_at_300_K_by_a_learned_potential_in_10⁻⁶/K": 5.8, "mean_linear_thermal_expansion_from_300_to_1000_K_by_a_learned_potential_in_10⁻⁶/K": 8.0, "mean_Grüneisen_parameter_at_300_K_by_a_learned_potential": 1.49, "thermal_pressure_coefficient_at_300_K_by_a_learned_potential_in_MPa/K": 4.58, "Reuss_bulk_modulus_at_300_K_by_a_learned_potential_in_GPa": "261.5 (and 275.3 at 0 K without vibrations)", "heat_capacity_at_constant_pressure_at_300_K_by_a_learned_potential_in_J/(K·mol_of_atoms)": 15.6, "thermal_expansion_along_a_at_300_K_by_a_learned_potential_in_10⁻⁶/K": 6.6, "thermal_expansion_along_b_at_300_K_by_a_learned_potential_in_10⁻⁶/K": 6.6, "thermal_expansion_along_c_at_300_K_by_a_learned_potential_in_10⁻⁶/K": 4.2}, "structure": {"cell": {"a": 2.951, "c": 10.953}, "sites": [["W", "2c", "1/3", "2/3", 0.25], ["B", "4f", "1/3", "2/3", 0.0458], ["B", "4f", "1/3", "2/3", 0.6112]], "relaxed_in": "r²SCAN", "starting_structure": "a calculated one from the Open Quantum Materials Database"}, "notes_on_the_results": {"notes": ["Thermal expansion, quasi-harmonic to first order, in the learned potential PET-OMat, which learned PBE. The potential itself relaxed the crystal, to 8.29 Å³ per atom, and every value here is for that structure, which DFT didn't relax. The phonons are on a dense mesh, with the crystal pulled and pushed a little. The axes are those of its cell in P6_3/mmc, with a = 2.94 and c = 11.06 Å. The values along them are very unsure: the length of our pulls alone can part two equivalent directions by 10 × 10⁻⁶/K, as it did when hcp Zr was treated as orthorhombic. It leaves out electrons, spins, defects, melting and other changes of phase, and any anharmonicity beyond the modes' shift with strain.", "At 300 K the mean linear coefficient is 5.8 × 10⁻⁶/K: 6.6 across c and 4.2 along c. The mean coefficient is 1.4 at 100 K, 3.8 at 200 K, 7.0 at 400 K, 7.7 at 500 K, 8.5 at 700 K, 8.9 at 1000 K and 9.1 at 1300 K, and averages 8.0 from 300 to 1000 K. The modes and the stiffness are kept as at 0 K, so a real crystal's coefficient usually rises further when hot.", "At 300 K the coefficient is the mean Grüneisen parameter, 1.49, times the heat capacity, 3.07 J/(K cm³), over three times the bulk modulus, 264.2 GPa by Reuss's bound, all at the volume that zero-point motion gives at 0 K. The first two multiply to the thermal pressure coefficient, by which the pressure rises at fixed volume: 4.58 MPa/K.", "The lowest third of the modes, at 257 cm⁻¹ on average and with 59% of their kinetic energy on W, have a Grüneisen parameter of 1.43, and add 2.6 × 10⁻⁶/K to the mean coefficient. For the middle third (535 cm⁻¹, 99% on B) those are 1.49 and 1.8, and for the highest (733 cm⁻¹, 100% on B) 1.63 and 1.3.", "If the cell were held, the thermal pressure would grow by 4.49 across c and 4.91 along c, in MPa/K. The compliances that turn that into strain, at the volume of 0 K, are S₁₁ + S₁₂ = 1.73, S₁₃ = −0.24 and S₃₃ = 1.29 per TPa.", "Zero-point motion changes the static crystal's volume by +1.03%, and warming to 300 K by a further +0.24%. That takes the bulk modulus from the static crystal's 275.3 GPa to 261.5. The heat capacity at 300 K is 15.5 J/(K·mol of atoms) at constant volume, and 15.6 at constant pressure."], "on_the_method": {"caveats": ["The phonons are on a dense mesh, with the crystal pulled and pushed a little. The axes are those of its cell in P6_3/mmc, with a = 2.94 and c = 11.06 Å. The values along them are very unsure: the length of our pulls alone can part two equivalent directions by 10 × 10⁻⁶/K, as it did when hcp Zr was treated as orthorhombic. It leaves out electrons, spins, defects, melting and other changes of phase, and any anharmonicity beyond the modes' shift with strain."]}}, "run_times": {"this_calculation": ["The learned potential PET-OMat, relaxation (10 atoms): 9 s on 4 vCPUs (AMD EPYC).", "The learned potential PET-OMat, relaxation, and quasi-harmonic phonons in supercells (10-atom unit cell): 2.5 min on 4 vCPUs (AMD EPYC).", "Together these used 11 vCPU-minutes."]}}